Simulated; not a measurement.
{"formula": "NaAg2HfF8", "space_group": "P2/m", "property": "band gap", "method": {"name": "HSE06, without phonons or spin–orbit coupling, but for the values that name the coupling", "program": "dft", "known_error": "We have no test on such magnets, and in our tests on 44 magnetic insulators of 3d metals HSE06 missed the measured gap by 0.7 eV on average."}, "notes": ["Whether the gap is direct is judged in the zone of the magnetic cell, which is twice as large as the crystal's primitive cell and folds its bands.", "That is with the moments along c, and is only an estimate, since a magnet's band edges may be other states in the two methods.", "The remaining notes are on the crystal's structure and ground state.", "r²SCAN+rVV10 can choose the wrong magnetic order, or give one to a crystal that really has none."], "caution": "The crystal's structure or ground state is in some doubt; see the notes after the results.", "values": {"band_gap_eV": 1.17, "gap_type": "direct", "least_direct_gap_eV": 1.17, "band_gap_with_spin_orbit_eV": 1.16, "sizes_of_the_largest_moments_within_atomic_spheres_μB": {"Ag": 0.31, "F": 0.15}}, "structure": {"cell": {"a": 4.916, "b": 7.025, "c": 5.235, "beta": 95.62}, "sites": [["Na", "1a", 0, 0, 0], ["Ag", "2l", 0.5, 0.245, 0.5], ["Hf", "1b", 0, 0.5, 0], ["F", "2m", 0.3685, 0, 0.2696], ["F", "2n", 0.3524, 0.5, 0.2384], ["F", "4o", 0.1319, 0.2907, 0.7875]], "relaxed_in": "r²SCAN+rVV10", "starting_structure": "a calculated one from the Alexandria database"}, "ground_state": {"method": "r²SCAN+rVV10", "program": "dft", "energy_above_hull_meV_per_atom": 94, "band_gap_eV": 0.54, "band_gap_with_spin_orbit_eV": 0.53, "magnetic_order": "antiferromagnetic"}, "notes_on_the_results": {"notes": ["The gap with spin–orbit coupling is HSE06's, less the 0.01 eV that the coupling takes from the gap in r²SCAN+rVV10 on this structure.", "The remaining notes are on the crystal's structure and ground state.", "The crystal's relaxation moved far from the starting structure."]}, "run_times": {"this_property": ["HSE06 single point with band energies (24 atoms, 3×3×3 k-mesh, bands at 8 k-points, spin-polarised): 80 s on 16 vCPUs (Intel Xeon)."]}}